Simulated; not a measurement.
{"property": "XPS core-level shifts at a defect", "host": "germanium", "formula": "Ge", "space_group": "Fd-3m", "defect": "Tc on a site of Ge", "symbol": "Tc_Ge(-1)", "charge": -1, "series": ["Core-level shifts of the host's atoms around a guest on a site of Ge in germanium"], "method": "Every value is calculated by DFT, and not measured, in the plane-wave PAW program VASP 6.6.1. The cell has 216 sites, on the measured lattice (at 298 K, doi:10.1107/S0021889875010965), with one mean-value k-point, a cutoff of 410 eV, a finer grid for the density than usual and the PAW files Ge_GW and Tc_pv. The Ge that gets a hole has Ge_d_GW instead, whose d shell is in the valence, both with the hole and without, but not in the relaxation or the table of atoms. The start is the lowest state of this charge in an earlier search of many sites, shapes and spins, in r²SCAN and HSE06. Its relaxation is in the meta-GGA r²SCAN, as a closed shell. That state's bonds, charges and core levels are used to choose at most three atoms, within 5.5 Å of the defect. On that structure, r²SCAN, the screened hybrid HSE06 and the GGA PBEsol give each one's binding energy as the difference of two total energies (ΔSCF), without and with a whole core hole. Its electron leaves the cell, the valence electrons relax, and the atoms and the other core electrons are held. The hole has no spin, and there is no spin–orbit coupling. Such an energy holds a constant of the PAW file, so only its shift is given, from a reference in the same supercell. Our own code aligns each cell with the perfect one by its far atoms' core levels, and takes out the potential of a charged defect's images, as Kumagai and Oba's point charges (Phys. Rev. B 89, 195205) in the crystal's calculated static permittivity. Bader charges are from critic2, with the smooth valence density summed in the whole density's basins, so they can differ from all-electron ones. The warm-ups start from neutral atoms' density, which in a charged cell draws a harmless warning from VASP's mixer (BRMIX).", "definitions": "A positive shift is to a higher binding energy. It's that between two peaks of one sample, with one Fermi level, in the limit of few defects. A defect that moves the Fermi level also moves all the peaks together, which isn't counted. A charged defect's own potential is counted, with no screening by free carriers or by a nearby defect of the other sign. The initial-state part is from the Kohn–Sham core level in the ground state, and the screening part is the rest, which is negative where the electrons screen the hole better than at the reference. The final state is the one that an SCF with a closed shell reached, and there are no satellites, widths or intensities. Few atoms lie beside a dilute defect, so a shift doesn't show that its peak could be seen. A small v is a vacancy.", "lab_check": "This method missed its lab check, whose mark was a mean miss of 25%. On 36 shifts of a host's atom with one or two known bonds changed, r²SCAN's mean miss was 0.63 eV, or 56% of the measured shifts' mean size (59% in HSE06 and 52% in PBEsol). Of the 34 that were measured at 0.3 eV or more, it gave 33 the right sign and 1 almost no shift, but it gave the smaller shift of Si–H in silicon the wrong sign. All are lines of O, C, Si, Ge or As, so no metal's line was checked, and none was measured at a lone defect in a bulk crystal. They are of the same bond at a surface, at an interface or in a film, where its strain, screening and charge differ. Our shift was too large in 13 of the 14 where our defect was charged (mostly O–H), and too small in 15 of the 22 where it was neutral. On 6 shifts between two forms of a guest, mostly in heavily doped or implanted samples, r²SCAN's mean miss was 2.55 eV (89%), with every sign right. Most of that miss is from two shifts in SiO₂ between forms of opposite charge, which it made about 2.5 times too large.", "known_error": "In our tests in r²SCAN, a cell about twice as large moved 35 shifts at 16 charged defects by a mean 0.02 eV (1.5% of their mean size) and at most 0.08, and 12 shifts at 6 neutral ones by a mean 0.04 eV (6%) and at most 0.15, at a deep defect in silicon. A cutoff of 600 eV with harder PAW files for the light elements moved 20 shifts by a mean 0.01 eV (0.7%). Like atoms' core levels in the perfect cells differ by up to 0.04 eV, and mostly by under 0.01, so a shift of under 0.1 eV means little. Searching 47 defects again, with three times the random moves, found a state that was over 0.1 eV lower at 5 of their 154 stable charges (3%), all in oxides.", "notes": ["Tc's own line isn't given, as this defect is the reference for Tc's other forms in this crystal.", "With one k-point, atoms that should be alike beside a deep defect in silicon can differ in their places and shifts, and the most shifted of them is the one given. This host's narrow gap probably gives it the same error."], "lines": [{"line": "Ge 2p", "atom": "Ge5", "which": "the Ge whose bonds the defect changes most, or one of several such, which is on or near a site of its own, 2.4 Å from the nearest part of the defect", "neighbours_in_r²SCAN": "1 Tc at 2.38 Å and 3 Ge at 2.46 Å", "Bader_charge_in_r²SCAN_e": 0.01, "against": "the line of Ge in the perfect crystal", "shift_eV": {"r²SCAN": -0.76, "HSE06": -0.77, "PBEsol": -0.71}, "agreement_between_methods": "The three methods agree on the sign. They span 0.06 eV, or 8% of their mean size.", "parts_in_r²SCAN_eV": {"initial_state": -0.73, "screening": -0.03}, "alignment_and_images_included_in_r²SCAN_eV": -0.15, "reference_sites_in_r²SCAN": [{"neighbours": "4 Ge at 2.45 Å", "Bader_charge_e": 0.0}]}], "structure_in_r²SCAN": {"shape": "One Tc lies on a 4-fold site of Ge, with 4 Ge at 2.38 Å.", "largest_force_eV_per_Å": 0.02, "triplet_above_the_closed_shell_at_this_structure_and_k_point_eV": 0.75, "primitive_cell_Å": ["0.0000 2.8289 -2.8289", "-2.8285 -2.8288 0.0000", "0.0000 2.8289 2.8289"], "supercell_matrix": [[3, 6, 3], [3, 0, 3], [3, 0, -3]], "nearest_image_Å": 17}, "run_times": ["r²SCAN relaxation in VASP, with core levels and a triplet's single point (216 atoms): 966 s on 16 vCPUs (AMD EPYC).", "r²SCAN relaxation of the perfect cell in VASP, with core levels (216 atoms): 403 s on 16 vCPUs (AMD EPYC).", "r²SCAN single point in VASP, and its Bader charges in critic2, 2 runs (216 atoms): 722 to 897 s each on 16 vCPUs (AMD EPYC).", "r²SCAN single points without a core hole and with each, in VASP, from a semilocal warm-up, 2 runs (216 atoms): 1,184 to 1,297 s each on 16 vCPUs (AMD EPYC).", "HSE06 single point without a core hole, in VASP, from a semilocal warm-up, 3 runs (216 atoms): 1,335 to 2,029 s each on 16 vCPUs (AMD EPYC, Intel Xeon).", "HSE06 single point with a core hole, in VASP, from a semilocal warm-up, 2 runs (216 atoms): 1,995 to 2,232 s each on 16 vCPUs (AMD EPYC).", "PBEsol single points without a core hole and with each, in VASP, from a semilocal warm-up, 2 runs (216 atoms): 317 to 379 s each on 16 vCPUs (AMD EPYC).", "PBEsol single point without a core hole, in VASP, from a semilocal warm-up (216 atoms): 180 s on 16 vCPUs (AMD EPYC)."]}